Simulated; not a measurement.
{"title": "First ligand exchange, on α-cristobalite SiO₂(101) with 4.9 single silanols per nm²: Si₂H₆ binds at O–H and loses SiH₃ as SiH₄", "sort": "first ligand exchange", "process": "Steps of this sort occur in a precursor's half-cycle of atomic layer deposition. These molecules and this surface are one of many combinations that were calculated for comparison, and need not be a working process.", "equation": "O–H* + Si₂H₆ → O–SiH₃* + SiH₄", "notation": "A star marks what is bound to the surface. SiH₃ is silyl.", "surface": "α-cristobalite SiO₂(101) with 4.9 single silanols per nm²", "molecules": ["Si₂H₆, disilane", "SiH₄, silane"], "series": [{"series": "on several surfaces: Si₂H₆ binds at X–H and loses SiH₃ as SiH₄", "what_changes": "the surface", "here": "α-cristobalite SiO₂(101) with 4.9 single silanols per nm²"}, {"series": "on α-cristobalite SiO₂(101) with 4.9 single silanols per nm²: SiH₃L binds at O–H and loses L as HL", "what_changes": "the ligand L", "here": "SiH₃"}, {"series": "on α-cristobalite SiO₂(101) with 4.9 single silanols per nm²: a precursor of Si binds at O–H and loses SiH₃ as SiH₄", "what_changes": "the rest of the precursor", "here": "Si₂H₆"}, {"series": "on α-cristobalite SiO₂(101) with 4.9 single silanols per nm²: Si₂H₆ binds at O–H and loses L as HL", "what_changes": "which ligand L reacts", "here": "SiH₃"}], "method": {"slab": "The slab was cut from the bulk crystal, with two sheets of tetrahedra. Its lowest layers are held at the bulk's places, and their cut bonds are capped with H. Its top was annealed with the learned potential PET-MAD-S 1.6, and r²SCAN+rVV10 then chose among several forms. The cell has r²SCAN+rVV10's own lattice constants. For this record DFT relaxed all but the 40 held atoms of the slab's 112 (Si₃₂H₁₆O₆₄), in a periodic cell of 12.86 by 12.86 Å at 99° (1.63 nm²) that is 25 Å high.", "dft": "Plane-wave PAW DFT in our DFT code, with a cutoff of 540 eV (around which the plane waves fade out), the Γ point alone, Gaussian smearing of 0.01 eV and a dipole correction. Each gas is one molecule in a box, at the same cutoff. Structures were converged on r²SCAN+rVV10's own forces, to 0.03 eV/Å unless a doubt says otherwise, by our optimiser, in which a learned potential only chooses the next point. Each energy is then a single point with a search for lower electronic states, magnetic ones included. The values in HSE06-D3(BJ), rev-vdW-DF2, RPBE and ωB97M-V are such single points on r²SCAN+rVV10's structures, and not those methods' own minima or saddles. RPBE has no dispersion term, so can put a state that dispersion binds, as it does a large adsorbed molecule, far too high.", "search": "Paths were searched with the potential PET-MAD (PET-MAD-S 1.6, learned from r²SCAN without spin), with D3(BJ) added. From 4 choices of reacting atoms it relaxed 220 poses with the bonds half made, tried to climb from 32 of them to saddles, and drove the bonds from 20 other starts, and found 23 paths, repeats included. The choices were of these sorts: at an OH bonded to one Si, with that group's own hydrogen; at an OH bonded to one Si, whose proton is passed on by an OH bonded to one Si. A second learned potential made 170 further searches for saddles and relaxed 200 poses of the adsorbed gas. The path that is given began as the second potential's proposal. 10 of the lowest paths were then tried in DFT. The record gives one that runs downhill from the gas if there is one, and otherwise the lowest, preferring those without side reactions. Each saddle has a negative curvature in DFT, and was followed down on both sides. A lower path, or another reaction altogether, may exist. Any barrier between the gas and the path's start wasn't searched for in DFT.", "clusters": "A value “on a cluster” is the slab's in ωB97M-V, plus the named method's less ωB97M-V's on H10OSi3, which is cut from each structure around the reacting atoms, with H on its 3 cut bonds. A gas is its own cluster. Those runs are our DFT code's, all-electron and scalar-relativistic, with the functionals in x2c-TZVPPall with added diffuse functions, and with no counterpoise correction. CCSD(T) is on restricted Hartree–Fock orbitals, with a frozen core and frozen natural orbitals, in x2c-TZVPPall, and MP2 adds the step to x2c-QZVPPall with diffuse functions, without extrapolating. Whatever the cluster leaves out, such as most of a molecule's binding by dispersion, stays the hybrid's. As a test of the cut, the change from r²SCAN+rVV10 to ωB97M-V in the barrier differs by 0.01 eV between cluster and slab, or 1% of that value.", "zero_point_terms": "They are harmonic, from the vibrations of 11 atoms at and around the reacting bonds, with all the others held. Each is for r²SCAN+rVV10's own states, and needn't suit a method whose value is between others.", "warnings": "The optimiser's points go through the program's interface for dynamics, which can warn of a trajectory's energy whenever the search jumps to an unrelated structure. A real change of electronic state at a given structure shows against its single point, and is then listed as a doubt."}, "known_errors": ["This sort of step missed our check against measurements. Against 4 measured apparent activation energies, of silanes with silica's OH and of water with Al–CH₃, with zero-point terms added, r²SCAN+rVV10 was off by 0.27 eV on average (31% of their mean size), and too low in 2. On the same structures the error was 0.26 eV (30%) in HSE06-D3(BJ), 0.28 eV (33%) in rev-vdW-DF2, 0.48 eV (56%) in RPBE. Of 5 differences over 0.3 eV between those cases, r²SCAN+rVV10 had the right sign in 3, and was off by 0.45 eV (55%) on average. One reference was measured in supercritical CO₂, and one is our slope through two measured rates. No barrier of a metal precursor, or on a nitride, was checked. As a rough test of energies, one molecule's ligand exchanges in r²SCAN+rVV10 released this share of a whole cycle's measured heat, which includes the film's condensation: 72% for Al₂O₃.", "In 97 random steps of this kind, searched with one potential, a second search with twice the tries found a path more than 0.1 eV lower, or one with no barrier, in 16, where barriers averaged 0.9 eV. Three slower ones hadn't ended, and neither search can find a mechanism that wasn't among its routes.", "On our structures, mostly of non-metals, VASP's single points repeated 133 of r²SCAN+rVV10's barriers to 0.008 eV on average (1% of their mean size), and 159 reaction energies to 0.012 eV (1%). A finer k-mesh moved such values by under 0.01 eV on average (under 1%), and by 0.17 eV at most.", "Energies are electronic ones, extrapolated to no smearing, with no zero-point, thermal or entropy terms and no spin–orbit coupling. They hold for this slab and coverage, and the slab's size wasn't varied for this case."], "doubts": ["Some of these results are doubtful; see the notes after them."], "reacting_bonds": {"site_and_mechanism": "at an OH bonded to one Si, with that group's own hydrogen", "bonds_to_form": ["H109–Si117", "Si113–O105"], "bonds_to_break": ["O105–H109", "Si113–Si117"]}, "outcome": "One saddle was found on the path.", "values": [{"quantity": "barrier", "definition": "The energy of the saddle less that of the adsorbed complex. The path itself starts 0.09 eV above the latter, and no barrier between those two was calculated.", "eV": {"r²SCAN+rVV10": 1.73, "CCSD(T) on a cluster": 1.96, "HSE06-D3(BJ)": 1.76, "rev-vdW-DF2": 1.7, "RPBE": 1.71, "ωB97M-V": 1.86}, "agreement": "The slab's 4 methods with dispersion span 0.16 eV, or 9% of r²SCAN+rVV10's value.", "zero_point_term_to_add_eV": {"r²SCAN+rVV10": -0.08}}, {"quantity": "saddle's energy from the gas", "definition": "The energy of the saddle less that of the reactants apart. It's negative where the saddle lies below the gas's level.", "eV": {"r²SCAN+rVV10": 1.39, "CCSD(T) on a cluster": 1.57, "HSE06-D3(BJ)": 1.33, "rev-vdW-DF2": 1.4, "RPBE": 1.96, "ωB97M-V": 1.48}, "agreement": "The slab's 4 methods with dispersion agree on the sign, and span 0.15 eV, or 11% of r²SCAN+rVV10's value. RPBE, without dispersion, has the same sign as r²SCAN+rVV10.", "zero_point_term_to_add_eV": {"r²SCAN+rVV10": -0.05}}, {"quantity": "reverse barrier", "definition": "The energy of the saddle less that of the path's end.", "eV": {"r²SCAN+rVV10": 2.63, "CCSD(T) on a cluster": 2.96, "HSE06-D3(BJ)": 2.59, "rev-vdW-DF2": 2.55, "RPBE": 2.52, "ωB97M-V": 2.85}, "agreement": "The slab's 4 methods with dispersion span 0.30 eV, or 11% of r²SCAN+rVV10's value.", "zero_point_term_to_add_eV": {"r²SCAN+rVV10": -0.05}}, {"quantity": "largest rise", "definition": "Each method's own largest rise from one state to a later one, between the reactants and the products, among the states that it calculated. In r²SCAN+rVV10 it's from the adsorbed complex to the saddle.", "eV": {"r²SCAN+rVV10": 1.73, "CCSD(T) on a cluster": 1.96, "HSE06-D3(BJ)": 1.76, "rev-vdW-DF2": 1.7, "RPBE": 1.96, "ωB97M-V": 1.86}, "agreement": "The slab's 4 methods with dispersion span 0.16 eV, or 9% of r²SCAN+rVV10's value.", "zero_point_term_to_add_eV": {"r²SCAN+rVV10": -0.08}}, {"quantity": "adsorption energy", "definition": "The energy of the adsorbed complex less that of the reactants apart. It's negative where the gas binds, before it reacts. Only places near the reacting sites were searched.", "eV": {"r²SCAN+rVV10": -0.34, "CCSD(T) on a cluster": -0.39, "HSE06-D3(BJ)": -0.43, "rev-vdW-DF2": -0.31, "RPBE": 0.25, "ωB97M-V": -0.39}, "agreement": "The slab's 4 methods with dispersion agree on the sign, and span 0.12 eV, or 35% of r²SCAN+rVV10's value. RPBE, without dispersion, has the opposite sign to r²SCAN+rVV10.", "zero_point_term_to_add_eV": {"r²SCAN+rVV10": 0.03}}, {"quantity": "reaction energy", "definition": "The energy of the products apart less that of the reactants apart. It's negative where the step releases energy. The surface after was relaxed from this path's end, and may not be in its lowest form.", "eV": {"r²SCAN+rVV10": -1.01, "CCSD(T) on a cluster": -1.12, "HSE06-D3(BJ)": -0.96, "rev-vdW-DF2": -0.94, "RPBE": -0.65, "ωB97M-V": -1.11}, "agreement": "The slab's 4 methods with dispersion agree on the sign, and span 0.17 eV, or 17% of r²SCAN+rVV10's value. RPBE, without dispersion, has the same sign as r²SCAN+rVV10.", "zero_point_term_to_add_eV": {"r²SCAN+rVV10": -0.04}}, {"quantity": "reaction energy before anything leaves", "definition": "The energy of the path's end less that of the reactants apart.", "eV": {"r²SCAN+rVV10": -1.24, "CCSD(T) on a cluster": -1.39, "HSE06-D3(BJ)": -1.25, "rev-vdW-DF2": -1.15, "RPBE": -0.56, "ωB97M-V": -1.38}, "agreement": "The slab's 4 methods with dispersion agree on the sign, and span 0.23 eV, or 19% of r²SCAN+rVV10's value. RPBE, without dispersion, has the same sign as r²SCAN+rVV10.", "zero_point_term_to_add_eV": {"r²SCAN+rVV10": 0.0}}, {"quantity": "desorption energy of what leaves", "definition": "The energy of the products apart less that of the path's end. It includes the surface's relaxation afterwards, and no barrier to it was searched for.", "eV": {"r²SCAN+rVV10": 0.23, "CCSD(T) on a cluster": 0.26, "HSE06-D3(BJ)": 0.29, "rev-vdW-DF2": 0.21, "RPBE": -0.09, "ωB97M-V": 0.26}, "agreement": "The slab's 4 methods with dispersion agree on the sign, and span 0.08 eV, or 35% of r²SCAN+rVV10's value. RPBE, without dispersion, has the opposite sign to r²SCAN+rVV10.", "zero_point_term_to_add_eV": {"r²SCAN+rVV10": -0.04}}], "rate_constants": {"about": "log₁₀ of rates in s⁻¹ over one saddle at one site, by harmonic transition-state theory. Each takes its method's energies, and r²SCAN+rVV10's quantum vibrations of the atoms that the zero-point terms cover, with those under 50 cm⁻¹ raised to that. The spread is that of the methods with dispersion. It isn't the whole error, since tunnelling, other paths, anharmonic motion and the other atoms' entropy are left out. None is given where a barrier is too low for the theory, or from a molecule that the method binds by under 3kT. They haven't been checked against measurements, and aren't rates of growth or etching.", "tables": [{"of": "From the gas over the saddle. It's for a free site and an ideal gas at 1 Torr, and holds while adsorbed molecules mostly desorb again. None is given where they would mostly fill the site.", "rates": [{"celsius": 100, "log10_per_second": {"r²SCAN+rVV10": -17.0, "CCSD(T) on a cluster": -19.4, "HSE06-D3(BJ)": -16.2, "rev-vdW-DF2": -17.1, "RPBE": -24.7, "ωB97M-V": -18.2}, "spread_in_decades": 3.2}, {"celsius": 200, "log10_per_second": {"r²SCAN+rVV10": -13.1, "CCSD(T) on a cluster": -15.0, "HSE06-D3(BJ)": -12.5, "rev-vdW-DF2": -13.2, "RPBE": -19.2, "ωB97M-V": -14.0}, "spread_in_decades": 2.5}, {"celsius": 300, "log10_per_second": {"r²SCAN+rVV10": -10.5, "CCSD(T) on a cluster": -12.1, "HSE06-D3(BJ)": -10.0, "rev-vdW-DF2": -10.6, "RPBE": -15.5, "ωB97M-V": -11.3}, "spread_in_decades": 2.1}, {"celsius": 400, "log10_per_second": {"r²SCAN+rVV10": -8.7, "CCSD(T) on a cluster": -10.0, "HSE06-D3(BJ)": -8.3, "rev-vdW-DF2": -8.8, "RPBE": -13.0, "ωB97M-V": -9.4}, "spread_in_decades": 1.7}]}, {"of": "From the adsorbed complex over the saddle. The molecule can desorb instead, so this doesn't rank gases by how readily they react.", "rates": [{"celsius": 100, "log10_per_second": {"r²SCAN+rVV10": -10.8, "CCSD(T) on a cluster": -13.8, "HSE06-D3(BJ)": -11.2, "rev-vdW-DF2": -10.4, "RPBE": null, "ωB97M-V": -12.5}, "spread_in_decades": 3.4}, {"celsius": 200, "log10_per_second": {"r²SCAN+rVV10": -6.1, "CCSD(T) on a cluster": -8.5, "HSE06-D3(BJ)": -6.4, "rev-vdW-DF2": -5.8, "RPBE": null, "ωB97M-V": -7.5}, "spread_in_decades": 2.7}, {"celsius": 300, "log10_per_second": {"r²SCAN+rVV10": -3.1, "CCSD(T) on a cluster": -5.0, "HSE06-D3(BJ)": -3.3, "rev-vdW-DF2": -2.8, "RPBE": null, "ωB97M-V": -4.2}, "spread_in_decades": 2.2}, {"celsius": 400, "log10_per_second": {"r²SCAN+rVV10": -1.0, "CCSD(T) on a cluster": -2.6, "HSE06-D3(BJ)": -1.2, "rev-vdW-DF2": -0.7, "RPBE": null, "ωB97M-V": -1.9}, "spread_in_decades": 1.9}]}, {"of": "Backwards from the path's end over the saddle. The molecule can desorb instead, so this doesn't rank gases by how readily they react.", "rates": [{"celsius": 100, "log10_per_second": {"r²SCAN+rVV10": -23.6, "CCSD(T) on a cluster": -28.0, "HSE06-D3(BJ)": -23.0, "rev-vdW-DF2": -22.5, "RPBE": null, "ωB97M-V": -26.6}, "spread_in_decades": 5.5}, {"celsius": 200, "log10_per_second": {"r²SCAN+rVV10": -16.3, "CCSD(T) on a cluster": -19.7, "HSE06-D3(BJ)": -15.8, "rev-vdW-DF2": -15.4, "RPBE": null, "ωB97M-V": -18.6}, "spread_in_decades": 4.3}, {"celsius": 300, "log10_per_second": {"r²SCAN+rVV10": -11.5, "CCSD(T) on a cluster": -14.3, "HSE06-D3(BJ)": -11.1, "rev-vdW-DF2": -10.7, "RPBE": null, "ωB97M-V": -13.4}, "spread_in_decades": 3.6}, {"celsius": 400, "log10_per_second": {"r²SCAN+rVV10": -8.1, "CCSD(T) on a cluster": -10.5, "HSE06-D3(BJ)": -7.8, "rev-vdW-DF2": -7.5, "RPBE": null, "ωB97M-V": -9.8}, "spread_in_decades": 3.0}]}]}, "notes": ["A separate search over sites and conformers found no product of this equation alone that lies more than 0.05 eV below this path's."], "states": {"about": "All of these are r²SCAN+rVV10's, unless a key names another method. An atom's number is its place in the cell, and a bonded neighbour is any atom within about 1.3 times the sum of the covalent radii, which at a saddle can be a mere contact. Energies count from the surface before the step, with any arriving gas far away. An imaginary wavenumber is from DFT's curvature along a direction that the optimiser's model gave, so its size is a lower limit. Stiff vibrations are the harmonic ones above 1300 cm⁻¹, of the atoms around the reacting bonds alone. Bader's charges are left out where their basins were doubtful, and on a slab with covalent bonds between like atoms, where their signs can mislead. Löwdin's are on another scale, and are too positive by the electrons that their orbitals miss, as their mean shows. A slab's gap and edges are those of the whole thin slab at its k-points, surface states and underside included, so they aren't the material's own. Where a molecule has no bound empty level, its LUMO is a state of its box. The dipole is the whole cell's, and is positive where its positive end is on top.", "in_order": [{"state": "the surface before the step", "is": "a minimum", "lengths_Å": {"O105–H109": 0.96}, "stiff_vibrations_per_cm": [3805], "bonded_neighbours_Å": {"O105": "H109 0.96, Si81 1.63", "H109": "O105 0.96"}, "bader_charges_e": {"O105": -1.45, "H109": 0.62}, "loewdin_charges_e": {"O105": -0.77, "H109": 0.43, "mean of all atoms": 0.07}, "gap_eV": {"r²SCAN+rVV10": 6.72, "HSE06-D3(BJ)": 7.77}, "band_edges_from_the_vacuum_eV": {"r²SCAN+rVV10": {"highest_filled": -8.31, "lowest_empty": -1.59}, "HSE06-D3(BJ)": {"highest_filled": -9.17, "lowest_empty": -1.4}}, "dipole_e_Å": -0.08}, {"state": "the arriving gas", "is": "a molecule of Si₂H₆", "lengths_Å": {"Si113–Si117": 2.33}, "stiff_vibrations_per_cm": [2208, 2215, 2216, 2217, 2226, 2226], "bonded_neighbours_Å": {"Si113": "H114 1.48, H116 1.48, H115 1.48, Si117 2.33", "Si117": "H120 1.48, H118 1.48, H119 1.48, Si113 2.33"}, "loewdin_charges_e": {"Si113": 0.4, "Si117": 0.4, "mean of all atoms": 0.05}, "homo_lumo_gap_eV": {"r²SCAN+rVV10": 7.19, "HSE06-D3(BJ)": 7.47}}, {"state": "the adsorbed complex", "is": "a minimum off the path, the lowest that was found with the gas whole, which may lie at another site", "energy_eV": -0.34, "lengths_Å": {"Si113–Si117": 2.34, "Si113–O98": 3.35, "H114–Si63": 3.14}, "stiff_vibrations_per_cm": [2202, 2209, 2212, 2215, 2233, 2245, 3803], "bonded_neighbours_Å": {"Si63": "O70 1.61, O67 1.61, O87 1.62, O47 1.62", "O98": "H102 0.97, Si74 1.63", "Si113": "H114 1.48, H116 1.49, H115 1.49, Si117 2.34", "H114": "Si113 1.48", "Si117": "H119 1.48, H118 1.49, H120 1.49, Si113 2.34"}, "loewdin_charges_e": {"Si63": 1.87, "O98": -0.77, "Si113": 0.39, "H114": -0.09, "Si117": 0.39, "mean of all atoms": 0.07}, "gap_eV": {"r²SCAN+rVV10": 5.91, "HSE06-D3(BJ)": 6.56}, "dipole_e_Å": -0.09}, {"state": "the path's start", "is": "a minimum", "energy_eV": -0.25, "lengths_Å": {"H109–Si117": 3.31, "Si113–O105": 3.15, "O105–H109": 0.96, "Si113–Si117": 2.34}}, {"state": "the saddle", "is": "a saddle", "energy_eV": 1.39, "lengths_Å": {"H109–Si117": 2.14, "Si113–O105": 1.82, "O105–H109": 1.06, "Si113–Si117": 2.72}, "angles_deg": {"O105–H109–Si117": 139, "Si113–Si117–H109": 50, "H109–O105–Si113": 90, "Si117–Si113–O105": 81}, "imaginary_wavenumber_per_cm": 581, "stiff_vibrations_per_cm": [2062, 2097, 2155, 2162, 2170, 2238, 2251], "bonded_neighbours_Å": {"O105": "H109 1.06, Si81 1.69, Si113 1.82", "H109": "O105 1.06", "Si113": "H116 1.48, H115 1.49, H114 1.50, O105 1.82, Si117 2.72", "Si117": "H118 1.49, H120 1.49, H119 1.51, Si113 2.72"}, "bader_charges_e": {"O105": -1.57, "H109": 0.53, "Si113": 2.71, "Si117": 1.67}, "loewdin_charges_e": {"O105": -0.71, "H109": 0.35, "Si113": 0.75, "Si117": 0.12, "mean of all atoms": 0.07}, "gap_eV": {"r²SCAN+rVV10": 4.07, "HSE06-D3(BJ)": 4.67}, "dipole_e_Å": -0.33}, {"state": "the path's end", "is": "a minimum", "energy_eV": -1.24, "lengths_Å": {"H109–Si117": 1.48, "Si113–O105": 1.62, "O105–H109": 4.96, "Si113–Si117": 4.57}, "stiff_vibrations_per_cm": [2204, 2225, 2228, 2235, 2238, 2242, 2247], "bonded_neighbours_Å": {"O105": "Si81 1.60, Si113 1.62", "H109": "Si117 1.48", "Si113": "H116 1.48, H114 1.48, H115 1.49, O105 1.62", "Si117": "H118 1.48, H109 1.48, H119 1.48, H120 1.48"}, "bader_charges_e": {"O105": -1.7, "H109": -0.69, "Si113": 2.97, "Si117": 2.77}, "loewdin_charges_e": {"O105": -0.83, "H109": -0.08, "Si113": 1.01, "Si117": 0.55, "mean of all atoms": 0.07}, "gap_eV": {"r²SCAN+rVV10": 6.6, "HSE06-D3(BJ)": 7.51}, "dipole_e_Å": 0.06}, {"state": "the surface after the step", "is": "a minimum", "lengths_Å": {"Si113–O105": 1.63}, "stiff_vibrations_per_cm": [2209, 2220, 2252], "bonded_neighbours_Å": {"O105": "Si81 1.60, Si113 1.63", "Si113": "H116 1.48, H114 1.48, H115 1.48, O105 1.63"}, "bader_charges_e": {"O105": -1.7, "Si113": 2.97}, "loewdin_charges_e": {"O105": -0.83, "Si113": 1.01, "mean of all atoms": 0.07}, "gap_eV": {"r²SCAN+rVV10": 6.59, "HSE06-D3(BJ)": 7.5}, "band_edges_from_the_vacuum_eV": {"r²SCAN+rVV10": {"highest_filled": -8.02, "lowest_empty": -1.43}, "HSE06-D3(BJ)": {"highest_filled": -8.75, "lowest_empty": -1.25}}, "dipole_e_Å": 0.07}, {"state": "the leaving gas", "is": "a molecule of SiH₄", "lengths_Å": {"H109–Si117": 1.48}, "stiff_vibrations_per_cm": [2235, 2241, 2242, 2242], "bonded_neighbours_Å": {"H109": "Si117 1.48", "Si117": "H109 1.48, H120 1.48, H118 1.48, H119 1.48"}, "bader_charges_e": {"H109": -0.69, "Si117": 2.77}, "loewdin_charges_e": {"H109": -0.08, "Si117": 0.56, "mean of all atoms": 0.05}, "homo_lumo_gap_eV": {"r²SCAN+rVV10": 8.81, "HSE06-D3(BJ)": 9.0}}]}, "structures": {"about": "Positions in Å of the reacting groups and the atoms that hold them, with the vacuum along +z. The slab is periodic in its plane, so two bonded atoms may be printed a cell apart. The minima and saddles are r²SCAN+rVV10's.", "the path's start": "Si81 5.08 12.25 12.77; O105 4.96 11.52 14.21; H109 4.81 10.57 14.21; Si113 3.43 12.80 16.65; H114 3.08 13.37 15.33; H115 2.68 13.57 17.69; H116 4.88 12.96 16.89; Si117 2.76 10.57 16.81; H118 3.43 9.67 15.84; H119 1.29 10.47 16.56; H120 2.99 10.05 18.19", "the saddle": "Si81 5.09 12.31 12.74; O105 4.90 11.69 14.29; H109 4.51 10.76 14.64; Si113 4.19 12.53 15.74; H114 4.58 13.84 15.12; H115 2.72 12.71 15.91; H116 4.97 12.49 16.99; Si117 3.45 9.97 16.33; H118 4.23 8.73 16.62; H119 2.17 9.47 15.70; H120 2.99 10.47 17.66", "the path's end": "Si81 5.06 12.32 12.77; O105 4.90 11.60 14.18; H109 3.76 7.49 16.73; Si113 4.79 11.21 15.76; H114 5.08 12.41 16.59; H115 3.41 10.75 16.05; H116 5.75 10.13 16.08; Si117 2.64 7.19 15.80; H118 2.99 6.03 14.94; H119 2.35 8.38 14.97; H120 1.43 6.86 16.59"}, "notes_on_the_results": {"doubts": ["Another proposed path, which might be lower, came to nothing in DFT. It reacted in another way first."]}, "run_times": ["search for the step's paths with the learned potential PET-MAD and D3(BJ) (120 atoms): 4,713 s on 16 vCPUs (AMD EPYC).", "first guesses at the step's saddles with the learned potential PET-MAD and D3(BJ) (120 atoms): 285 s on 16 vCPUs (Intel Xeon).", "searches for saddles and their ends with a learned potential, and not DFT, 3 runs (120 atoms): 38 to 205 s each on one shared H100.", "turning groups about their bonds, with no energies: 2 s on 4 vCPUs (AMD EPYC).", "relaxations with a learned potential, and not DFT, 2 runs (115 to 120 atoms): 14 to 22 s each on one shared H100.", "checks of the proposed structures with the learned potential PET-MAD and D3(BJ), 2 runs (120 atoms): 30 to 170 s each on 8 vCPUs (Intel Xeon).", "r²SCAN+rVV10 relaxation in our DFT code, with the learned potential PET-MAD choosing the steps, 10 runs (112 to 120 atoms): 32 to 78 s each on 16 vCPUs (AMD EPYC).", "r²SCAN+rVV10 single point in our DFT code, with a search for lower electronic states, 13 runs (112 to 120 atoms): 43 to 131 s each on 16 vCPUs (AMD EPYC, Intel Xeon).", "r²SCAN+rVV10 relaxation of a molecule in our DFT code, with the learned potential PET-MAD choosing the steps, 3 runs (5 to 8 atoms): 25 to 44 s each on 8 vCPUs (AMD EPYC, Intel Xeon).", "r²SCAN+rVV10 single point of a molecule in our DFT code, with a search for lower electronic states, 3 runs (5 to 8 atoms): 28 to 45 s each on 8 vCPUs (AMD EPYC, Intel Xeon).", "r²SCAN+rVV10 search for saddles and their ends in our DFT code, with the learned potential PET-MAD choosing the steps (120 atoms): 3,764 s on 16 vCPUs (AMD EPYC).", "search for the lowest product with the learned potential PET-MAD and D3(BJ) (120 atoms): 331 s on 16 vCPUs (Intel Xeon).", "rev-vdW-DF2 single point of a molecule in our DFT code, with a search for lower electronic states, 2 runs (5 to 8 atoms): 18 to 34 s each on 8 vCPUs (AMD EPYC).", "RPBE single point of a molecule in our DFT code, with a search for lower electronic states, 2 runs (5 to 8 atoms): 10 to 13 s each on 8 vCPUs (AMD EPYC).", "HSE06-D3(BJ) single point of a molecule in our DFT code, with a search for lower electronic states, 2 runs (5 to 8 atoms): 19 to 25 s each on 8 vCPUs (AMD EPYC).", "ωB97M-V single point of a molecule in our DFT code, with a search for lower electronic states, 2 runs (5 to 8 atoms): 46 to 102 s each on 8 vCPUs (AMD EPYC).", "rev-vdW-DF2 single point in our DFT code, with a search for lower electronic states (112 atoms): 30 s on 16 vCPUs (AMD EPYC).", "RPBE single point in our DFT code, with a search for lower electronic states (112 atoms): 18 s on 16 vCPUs (AMD EPYC).", "HSE06-D3(BJ) single point in our DFT code, with a search for lower electronic states (112 atoms): 16 s on one H200.", "ωB97M-V single point in our DFT code, with a search for lower electronic states (112 atoms): 26 s on one H200.", "rev-vdW-DF2 single points on 4 structures in our DFT code, with a search for lower electronic states (120 atoms): 169 s on 16 vCPUs (AMD EPYC).", "RPBE single points on 4 structures in our DFT code, with a search for lower electronic states (120 atoms): 134 s on 16 vCPUs (AMD EPYC).", "HSE06-D3(BJ) single points on 4 structures in our DFT code, with a search for lower electronic states (120 atoms): 48 s on one H200.", "ωB97M-V single points on 4 structures in our DFT code, with a search for lower electronic states (120 atoms): 102 s on one H200.", "r²SCAN+rVV10 force constants by finite differences in our DFT code, 5 runs (112 to 120 atoms): 131 to 738 s each on 16 vCPUs (AMD EPYC, Intel Xeon).", "r²SCAN+rVV10 force constants by finite differences in our DFT code, 2 runs (5 to 8 atoms): 82 to 181 s each on 8 vCPUs (AMD EPYC).", "single points of a molecule or a capped cluster in HSE06-D3(BJ), ωB97M-V, r²SCAN+rVV10, in a triple-zeta basis, in our DFT code, 7 runs (5 to 14 atoms): 6 to 10 s each on 8 vCPUs (AMD EPYC).", "CCSD(T) of a molecule or a capped cluster in a triple-zeta basis, with MP2 in a quadruple-zeta one, in our DFT code, 7 runs (5 to 14 atoms): 6 to 75 s each on 8 vCPUs (AMD EPYC, Intel Xeon)."]}